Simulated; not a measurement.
{"what": "Modifying a surface, as before an etch: added Cl, on bare cubic TaN(100)", "coverage": "16 Cl atoms in the cell, which is 20.8 per nm², or 2 for each (1×1) cell of the unreconstructed face", "series": "The coverage changes, through 1, 2, 4, 6, 8, 12 and 16 in the cell.", "method": "Plane-wave PAW DFT in our DFT code, with a smooth cutoff centred on 570 eV, a shifted 4×4 mesh, a dipole correction, and Gaussian smearing of 0.2 eV, extrapolated to zero. Slabs and gases were relaxed in r²SCAN+rVV10. RPBE and rev-vdW-DF2 are single points on the r²SCAN+rVV10 structures and lattice, and of those only rev-vdW-DF2 has dispersion. The cell keeps the untreated lattice, so a modified layer can be strained. Energies have no zero-point, thermal or spin–orbit terms, and none is a barrier. Each slab's energy had a search for lower electronic states, spin-polarised ones included. Each gas is the lowest of a few shapes, in each functional's own lowest spin, which needn't be the measured ground state.", "starting_surface": "Ta₃₂N₃₂, over 77.0 Å². The slab was cut from the bulk crystal, with 4 atomic layers. The lowest 2 are held at the bulk's places.", "search": "Basin hopping with short anneals, on the learned potentials PET-MAD-XS and PET-MAD-S (1.6), which have no spin, tried 21,729 structures, with the added atoms on the surface, in its bonds and beneath it. From the lowest, 200 more were tried on another learned potential. In at least one round the lowest there didn't count, as part of its layer had come off or stood too high. The lowest structures with other added elements were also tried here, first on a learned potential. The surface's own atoms could move, but none was added or lost. A structure didn't count if a molecule had come off, if two like added atoms had bonded, if one lay among the held atoms, or if it stood over 6 Å above the starting top. As that limit had refused lower structures here, a last search of 4,084 more, and then on the other potential, allowed 9 Å. DFT calculated 24 of them and relaxed 8, with PET-MAD-S choosing the optimiser's steps. DFT ranked them without spin, apart from the few that had a search for lower states, and then tried 13 of the others again with spin. The lowest in this cell needn't be the real surface's form, nor one that it can reach.", "known_errors": "This surface's values haven't been checked against measurements. On elemental metals, r²SCAN+rVV10 overbound 14 measured adatoms by a mean 12% of their bonds (0.41 eV), and RPBE erred by 5%. Against nine measured enthalpies of reactions among main-group gases, the bare electronic energies were off by a mean 2% (0.16 eV) in r²SCAN+rVV10, 8% in RPBE, 5% in rev-vdW-DF2 and 2% in HSE06. Against four of tungsten's fluorides, which also lack spin–orbit coupling, r²SCAN+rVV10 overbound by a mean 7% (0.9 eV). Removal energies haven't been checked against measurements, and aren't etch rates. They can jump by several eV between coverages, with how well the hole heals. Of about 1,600 whose remaining atoms another calculation also reached, a fifth were over 10% lower with the rest in its lowest known form. RPBE's removal energies can be far below the others'. In one test each on Si, TiN and HfO₂, relaxing the slabs in RPBE at its own volume raised them by 1, 5 and 19% (up to 0.65 eV), which closed under a fifth of that difference. A second search, twice as hard and from another seed, ended over 0.05 eV a cell above or below the first in 3 of 78 plain overlayers, and in 33 of 76 rebuilt layers. Those 33 differed by a median 3% of the mean reaction energy (0.04 eV), and four by over 10%. On the same structures and one k-point, VASP differed from our DFT code by a mean 0.7% in both 173 reaction energies (0.01 eV) and 100 removal energies (0.03 eV). Lower structures can still have been missed. A rebuilt layer's shift of levels depends on the structure that its search ended in, which all the methods share. In 76 such layers a second search moved it by a mean 22% (0.24 eV) in r²SCAN+rVV10, and by up to 2 eV, with a change of sign. It moved 78 plain overlayers' shifts by a mean 4%, and seven of those by 0.05 to 0.5 eV. We relaxed four structures on this face again in r²SCAN+rVV10, on a slab with two more free layers. That lowered their mean reaction energies by 1 to 6% (0.06 to 0.30 eV), and moved their changes of the work function by at most 8%. The thicker slab needn't be converged either.", "doubts": ["Some of these results are doubtful; see the notes after them."], "lowest_structure_in_r²SCAN+rVV10": "Back bonds broken in the cell: 20. Added atoms that lie beneath a neighbour: 8. Atoms other than H, N, O, S and halogens that lie over 1.2 Å from the starting places that they best match: 8 Ta (up to 7.4 Å; 8 lifted by over 1.5 Å, and at most 7.1). With so many moved, another matching of the atoms could give far fewer broken and new bonds. The added atoms have parted a group of 32 of its own atoms from the rest, so which atom came from where is unsure.", "reaction_energies_eV (negative is downhill)": [{"reaction": "1/2 Cl₂(g) → Cl(surface)", "mean_from_the_starting_surface": {"r²SCAN+rVV10": -2.36, "RPBE": -1.79, "rev-vdW-DF2": -2.12}, "methods_on_its_sign": "they agree", "mean_from_12_to_16_in_the_cell": {"r²SCAN+rVV10": -2.21, "RPBE": -1.51, "rev-vdW-DF2": -2.0}}, {"reaction": "Cl(g) → Cl(surface)", "mean_from_the_starting_surface": {"r²SCAN+rVV10": -3.67, "RPBE": -3.08, "rev-vdW-DF2": -3.53}, "methods_on_its_sign": "they agree"}, {"reaction": "HCl(g) → Cl(surface) + 1/2 H₂(g)", "mean_from_the_starting_surface": {"r²SCAN+rVV10": -1.4, "RPBE": -0.88, "rev-vdW-DF2": -1.26}, "methods_on_its_sign": "they agree"}], "taking_off_an_atom": {"about": "The energy to take one atom of the surface into the gas, alone or with ligands from within 5 Å. PET-MAD-S ranked up to 12 unlike atoms that have enough within that reach, mostly with only their own and the nearest others, and DFT relaxed what the easiest of those left behind. That had no further search, so each value is an upper bound on its reaction's energy in this cell. A lone atom was taken from a modified site. Bonds and moves are net changes, since a like atom can drop into the hole. Only these products were tried.", "from_this_surface": [{"leaves_as": "TaCl₂(g)", "its_unpaired_electrons_in_r²SCAN+rVV10": 3, "energy_eV": {"r²SCAN+rVV10": 5.37, "RPBE": 3.7, "rev-vdW-DF2": 5.56}, "methods_on_the_sign": "they agree", "bonds_cut": {"Ta–N": 1, "Ta–Cl": 3}, "its_ligands": "It had 2 of its 2 ligands already.", "atoms_tried": 6, "largest_move_of_the_rest_Å": 0.28, "doubts": ["Some of these results are doubtful; see the notes after them."], "notes_on_the_results": {"doubts": ["It's magnetic in r²SCAN+rVV10 (1.4 μB over all atoms) but hardly or not at all in RPBE, so that may be r²SCAN's known excess of magnetism."]}}, {"leaves_as": "TaCl₅(g)", "its_unpaired_electrons_in_r²SCAN+rVV10": 0, "energy_eV": {"r²SCAN+rVV10": 3.21, "RPBE": 0.06, "rev-vdW-DF2": 2.86}, "methods_on_the_sign": "they agree", "bonds_cut": {"Ta–N": 1, "Ta–Cl": 3}, "its_ligands": "It had 5 of its 5 ligands already.", "atoms_tried": 6, "largest_move_of_the_rest_Å": 0.37, "doubts": ["Some of these results are doubtful; see the notes after them."], "with_the_rest_in_its_lowest_known_form": {"about": "Another calculation reached a lower structure of the remaining atoms, by taking TaCl off the surface with added Cl (12 in the cell). Getting there from this one may take several hops, which weren't calculated.", "energy_eV": {"r²SCAN+rVV10": 3.01, "RPBE": -0.18, "rev-vdW-DF2": 2.69}, "doubts": ["Some of these results are doubtful; see the notes after them."], "notes_on_the_results": {"doubts": ["It's magnetic in r²SCAN+rVV10 (1.4 μB over all atoms) but hardly or not at all in RPBE, so that may be r²SCAN's known excess of magnetism."]}}, "notes_on_the_results": {"doubts": ["It's magnetic in r²SCAN+rVV10 (1.5 μB over all atoms) but hardly or not at all in RPBE, so that may be r²SCAN's known excess of magnetism."]}}], "from_the_starting_surface": [{"leaves_as": "Ta(g)", "its_unpaired_electrons_in_r²SCAN+rVV10": 3, "energy_eV": {"r²SCAN+rVV10": 9.05, "RPBE": 7.91, "rev-vdW-DF2": 9.18}, "methods_on_the_sign": "they agree", "bonds_cut": {"Ta–N": 5}, "atoms_tried": 1, "largest_move_of_the_rest_Å": 0.29}]}, "the_modified_layer": {"about": "All in r²SCAN+rVV10, as means over each group. For the surface's own atoms, two numbers are the values before and after the modification. Bonds are judged by distance. A back bond joins two of the starting surface's atoms, other than H and terminal groups, and counts as broken once it's 25% longer or another atom has gone into it. ICOHP (more negative for a stronger covalent bond, and not a bond energy) and the bond order ICOBI come from our DFT code's own, still provisional projection, and compare only between bonds of the same elements. Bader's charges are left out where their basins are in doubt. Löwdin's depend on the projection, and show only trends.", "added_atoms": [{"atoms": "8 Cl, bonded to 2 Ta, with at least one of those over 0.6 Å above it", "height_over_those_Å": -0.04, "Bader_charge_e": -0.66, "Löwdin_charge_e": -0.26, "Cl–Ta": {"length_Å": 2.495, "range_Å": [2.42, 2.64], "ICOHP_eV": -3.54, "ICOBI": 0.46}}, {"atoms": "5 Cl, bonded to 1 Ta", "height_over_those_Å": 1.87, "Bader_charge_e": -0.55, "Löwdin_charge_e": -0.25, "Cl–Ta": {"length_Å": 2.334, "range_Å": [2.28, 2.37], "ICOHP_eV": -5.27, "ICOBI": 0.88}}, {"atoms": "3 Cl, bonded to 2 Ta", "height_over_those_Å": 1.29, "Bader_charge_e": -0.58, "Löwdin_charge_e": -0.11, "Cl–Ta": {"length_Å": 2.445, "range_Å": [2.41, 2.48], "ICOHP_eV": -3.7, "ICOBI": 0.55}}], "lowest_and_highest_added_atom_over_the_starting_top_Å": [-2.17, 7.14], "mean_distance_to_the_nearest_like_added_atom_Å": {"Cl": 3.09}, "the_surface's_atoms": [{"atoms": "16 Ta, bonded to 1 Cl of the added atoms", "rise_Å": 0.37, "Bader_charge_e": [1.94, 2.12], "change_of_Löwdin_charge_e": 0.09, "back_bonds_an_atom": {"before": 5.5, "kept": 5.0, "broken": 0.5}, "kept_back_bonds": {"to": "N", "length_Å": [2.191, 2.187], "ICOHP_eV": [-3.91, -4.07], "ICOBI": [0.51, 0.542]}}, {"atoms": "6 lifted Ta, bonded to 1 Cl of the added atoms", "rise_Å": 4.87, "Bader_charge_e": [1.65, 2.2], "change_of_Löwdin_charge_e": 0.32, "back_bonds_an_atom": {"before": 6.0, "kept": 5.0, "broken": 1.0}, "kept_back_bonds": {"to": "N", "length_Å": [2.233, 2.191], "ICOHP_eV": [-3.29, -4.1], "ICOBI": [0.4, 0.554]}}, {"atoms": "1 lifted Ta, bonded to 5 Cl of the added atoms", "rise_Å": 7.13, "Bader_charge_e": [1.66, 2.33], "change_of_Löwdin_charge_e": 0.31, "back_bonds_an_atom": {"before": 6.0, "kept": 1.0, "broken": 5.0}, "kept_back_bonds": {"to": "N", "length_Å": [2.223, 2.155], "ICOHP_eV": [-3.22, -4.1], "ICOBI": [0.388, 0.586]}}], "broken_back_bonds_in_the_cell": 20, "the_cell's_net_and_summed_absolute_moments_μB": {"after": [1.52, 1.4], "note": "1.4 of that last sum lies on the held atoms at the slab's back, and not in the modified layer."}}, "levels_eV": {"work_function_before_and_after": {"r²SCAN+rVV10": [3.12, 6.02], "RPBE": [2.94, 5.76], "rev-vdW-DF2": [3.52, 6.04]}, "its_change": {"r²SCAN+rVV10": 2.9, "RPBE": 2.82, "rev-vdW-DF2": 2.53}}, "other_structures": {"others_that_r²SCAN+rVV10_relaxed_to_within_0.01_to_0.2_eV_a_cell": 3, "some_with_other_sites_or_bonds (which needn't be the next lowest)": [{"r²SCAN+rVV10_energy_above_this_one_eV_a_cell": 0.61, "added_atoms": "8 Cl bonded to 1 Ta; 8 Cl bonded to 2 Ta, with at least one of those over 0.6 Å above it. Broken bonds of the surface's own: 16."}, {"r²SCAN+rVV10_energy_above_this_one_eV_a_cell": 0.71, "added_atoms": "8 Cl bonded to 2 Ta, with at least one of those over 0.6 Å above it; 4 Cl bonded to 1 Ta; 4 Cl bonded to 2 Ta. Broken bonds of the surface's own: 16."}, {"r²SCAN+rVV10_energy_above_this_one_eV_a_cell": 0.84, "added_atoms": "8 Cl bonded to 2 Ta, with at least one of those over 0.6 Å above it; 6 Cl bonded to 1 Ta; 2 Cl bonded to 2 Ta. Broken bonds of the surface's own: 16."}]}, "structure": {"about": "Relaxed in r²SCAN+rVV10, in Cartesian Å, and without its 16 deepest atoms.", "cell": [[8.774, 0.0, 0.0], [0.0, 8.774, 0.0], [0.0, 0.0, 26.0]], "added": ["Cl 4.39 8.77 15.93", "Cl 6.73 8.77 13.76", "Cl 6.59 4.39 13.75", "Cl 2.03 0.00 13.75", "Cl 4.19 2.41 13.72", "Cl 4.19 6.36 13.72", "Cl 0.32 2.51 13.58", "Cl 0.32 6.26 13.58", "Cl 4.40 8.77 6.68", "Cl 6.58 6.57 6.67", "Cl 6.58 2.20 6.67", "Cl 8.77 8.77 6.64", "Cl 4.41 4.39 6.64", "Cl 2.20 2.16 6.62", "Cl 2.20 6.62 6.62", "Cl 8.74 4.39 6.61"], "others": ["Ta 4.44 8.77 13.58", "Ta 6.59 4.39 11.47", "N 4.61 8.77 11.44", "N 0.08 0.00 11.35", "N 6.62 6.53 11.35", "N 6.62 2.24 11.35", "Ta 2.32 8.77 11.33", "Ta 8.64 2.02 11.31", "Ta 8.64 6.75 11.31", "Ta 4.54 2.13 11.29", "Ta 4.54 6.64 11.29", "N 4.43 4.39 11.21", "N 2.21 6.61 11.18", "N 2.21 2.16 11.18", "N 8.75 4.39 11.15", "Ta 2.21 4.39 11.06", "Ta 4.40 8.77 9.31", "N 6.59 4.39 9.30", "Ta 6.62 6.72 9.20", "Ta 6.62 2.05 9.20", "N 2.19 0.00 9.20", "Ta 8.68 0.00 9.20", "N 4.38 6.57 9.15", "N 4.38 2.21 9.15", "Ta 0.08 4.39 9.14", "Ta 4.24 4.39 9.13", "Ta 2.18 2.31 9.13", "Ta 2.18 6.46 9.13", "N 0.04 2.22 9.13", "N 0.04 6.56 9.13", "N 6.57 0.00 9.10", "N 2.15 4.39 8.81", "Ta 4.39 4.39 4.19", "Ta 6.58 6.58 4.19", "Ta 4.39 0.00 4.19", "Ta 6.58 2.19 4.19", "Ta 0.00 4.39 4.19", "Ta 2.19 6.58 4.19", "Ta 0.00 0.00 4.19", "Ta 2.19 2.19 4.19", "N 6.58 4.39 4.19", "N 0.00 6.58 4.19", "N 6.58 0.00 4.19", "N 0.00 2.19 4.19", "N 2.19 4.39 4.19", "N 4.39 6.58 4.19", "N 2.19 0.00 4.19", "N 4.39 2.19 4.19"]}, "notes_on_the_results": {"doubts": ["It's magnetic in r²SCAN+rVV10 (1.4 μB over all atoms) but hardly or not at all in RPBE, so that may be r²SCAN's known excess of magnetism.", "In r²SCAN+rVV10 the program warned of: density in vacuum.", "In RPBE the program warned of: density in vacuum.", "In rev-vdW-DF2 the program warned of: density in vacuum.", "An added atom is bonded to a held one, so the slab is thin for this layer.", "In r²SCAN+rVV10 the work function of the slab's held back has moved by -0.35 eV (9%), so the slab is thin for this layer."]}, "run_times": ["r²SCAN+rVV10 relaxation of the starting surface in our DFT code, with other functionals' single points (64 atoms): 1,971 s on 16 vCPUs (AMD EPYC).", "r²SCAN+rVV10 relaxations of a gas in our DFT code, with other functionals' single points, 7 runs (1 to 6 atoms): 29 to 2,215 s each on 8 vCPUs (AMD EPYC, AMD EPYC 9755).", "relaxations with the treatment undone, on the learned potential PET-MAD-S (1.6): 31 s on 32 vCPUs (AMD EPYC 9755).", "r²SCAN+rVV10 relaxations of the surfaces that products leave behind, in our DFT code, with other functionals' single points, 2 runs (63 to 77 atoms): 1,240 to 13,647 s each on 32 vCPUs (AMD EPYC, AMD EPYC 9755).", "basin hopping on the learned potentials PET-MAD-XS and PET-MAD-S (1.6), 3 runs (80 atoms): 1,310 to 3,261 s each on 16 vCPUs (AMD EPYC, Intel Xeon).", "random changes to structures, with no calculation, 3 runs: 6 to 7 s each on 4 vCPUs (AMD EPYC, AMD EPYC 9755).", "relaxations with a learned potential, and not DFT, 4 runs (80 atoms): 1 to 40 s each on one shared H100.", "r²SCAN+rVV10 relaxations of a coverage's candidates in our DFT code, with other functionals' single points, 4 runs (80 atoms): 7,591 to 14,031 s each on 32 vCPUs (AMD EPYC 9755, Intel Xeon, Intel Xeon Platinum 8488C).", "a look for atoms to remove, on the learned potential PET-MAD-S (1.6): 36 s on 32 vCPUs (AMD EPYC 9755)."]}